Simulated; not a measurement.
{"material": "amorphous SiO₂/largely crystalline HfO₂ with an oxide layer of 50% Pr and 50% W", "family": "dipole layers between amorphous silica and largely crystalline hafnia", "design": {"dopant": "Pr", "codopant": "W", "share": 50}, "added_cations_1e14_per_cm2": {"Pr": 3.63, "W": 3.63}, "method": "Learned potentials made this structure. NEP89 quenched the two films, and PET-MAD relaxed them, and then, with every mass set to 25 u, melted the middle of the stack at 5000 K, held it at 3200 K for 4.5 ps, cooled it to 1400 K in 9 ps and then to 100 K, and relaxed it. r²SCAN in our DFT code at 500 eV (PAW, Γ point, dipole correction) then relaxed it for up to 12 steps, towards 0.12 eV/Å. Atoms tagged 0 stayed where the potentials put them, and those tagged 2 moved as one body. The undoped stacks' and crystalline oxides' values were calculated beforehand in our DFT code, with the same PAW files. A threshold shift is the vacuum step of a blank, which is the same stack with a layer of HfO₂, less this stack's. The learned potential is poor for open 4f shells, so it melted La in place of Pr, and only the DFT relaxation tells the two apart. There Pr is trivalent, with its 4f electrons held in the core, so their levels are left out of the gap.", "check_against_measurements": "This method missed its check: for six elements, differences between mean shifts were 0.32 V off, where 0.25 was allowed and predicting no change gives 0.44. That supports a large change's direction, and not its size. The other quantities are unchecked. No measured shift was compared for Pr. No measured shift was compared for W.", "limits": "There is no silicon channel, gate metal or fixed charge, and the layer was put at the interface by hand. The potentials have no explicit long-range electrostatics. PET-MAD's energies favour large dipoles more than r²SCAN's do, so it probably exaggerates differences between layers. The slab's free faces can set its gap. The melt's height is fixed by an assumed volume for each oxide, which the added thickness mostly repeats.", "note": "This is one small glass. Its step scatters from glass to glass by 0.6 to 1.2 V, depending on the layer, so only the mean of many is a prediction. A state's shares are as our DFT code divides it among the atoms, and another division would give other shares.", "caution": "Some of these results are doubtful; see the notes after them.", "zero_of_the_shifts": "The blank only adds HfO₂ to HfO₂, which should shift nothing, yet its vacuum step lies 0.26 ± 0.05 V from that of the stack with no layer, for an unknown cause. So the zero of these shifts is unsure by about that much, and those from the blank were mostly more negative than the measured ones.", "threshold_shift_of_all_cells_V": {"mean": -0.408, "standard_error": 0.081, "cells": 127, "mean_from_the_stack_with_no_layer": -0.145}, "r2SCAN": {"vacuum_step_hafnia_less_silica_eV": -2.193, "slab_gap_eV": 3.642, "highest_filled_state_shares": {"Si": 0.03, "O": 0.95, "Hf": 0.0, "W": 0.01, "Pr": 0.01}, "lowest_empty_state_shares": {"Si": 0.01, "O": 0.4, "Hf": 0.06, "W": 0.52, "Pr": 0.01}, "threshold_shift_V": 0.667, "largest_force_left_eV_per_angstrom": 0.1, "dopants": {"Pr": {"effective_coordination_number": 5.36, "oxygen_bond_angstrom": 2.399, "share_of_its_oxygens_on_Si": 0.3, "share_of_its_oxygens_on_Hf": 0.35}, "W": {"effective_coordination_number": 4.01, "oxygen_bond_angstrom": 1.807, "share_of_its_oxygens_on_Si": 0.24, "share_of_its_oxygens_on_Hf": 0.29}}, "Si_O_Si_bridges": 44, "oxygens_on_one_Si": 8, "O_O_bonds": 0}, "structure_from_the_learned_potentials": {"cell_angstrom": [10.5, 10.5, 30.0], "elements": "Si Si O O Si O Si O Si Si O O O O O O Si O O Si O O Si O O O O O Si O O O O Si O O Si Si O O Si O Si Si O O Si Si O O O O O O Si O O O O O O O Si O O Si O Si Si O O Si O O O Hf Hf O Hf Hf O Hf Hf O O O O O O Hf O O O O O O O O O Hf Hf O O O Hf Hf O O O Hf O O O O Hf O Hf O O Hf Hf O Hf Hf Hf Hf O O O O O Hf O Hf O O O O O Hf O O O Hf O W O O O W O O O Pr O Pr O O O W Pr O O O O O O W Pr O", "tags": "10101111000111100010000110110000000110011110001110101001110001100001000111221222111212212211122122212112111212222121112212112121112222112121112211111111111111111111111111", "positions_angstrom": [[9.524, 3.592, 11.548], [3.743, 7.962, 6.113], [9.54, 7.81, 12.656], [6.683, 7.696, 8.008], [10.277, 6.477, 11.931], [1.359, 8.085, 9.292], [5.901, 9.696, 12.004], [2.696, 5.608, 9.203], [7.82, 4.75, 7.166], [2.595, 2.684, 7.442], [5.491, 1.182, 6.279], [2.243, 1.212, 12.597], [2.743, 6.801, 14.728], [4.764, 0.148, 12.703], [5.846, 9.826, 10.383], [7.615, 5.301, 8.684], [2.109, 6.927, 8.422], [10.08, 1.79, 8.278], [5.656, 6.636, 10.296], [6.416, 6.373, 8.892], [4.412, 10.348, 8.241], [3.906, 3.559, 7.761], [4.159, 0.345, 6.705], [6.316, 5.579, 12.631], [5.529, 8.175, 12.474], [9.396, 4.462, 7.002], [4.205, 2.776, 12.505], [3.924, 1.089, 10.394], [6.806, 7.455, 6.396], [1.114, 6.364, 7.29], [6.284, 1.548, 8.775], [2.072, 2.208, 8.878], [2.573, 7.153, 5.26], [4.028, 4.717, 8.882], [5.128, 5.672, 8.229], [10.467, 3.464, 10.213], [10.243, 8.092, 9.474], [6.64, 1.864, 7.21], [7.368, 5.939, 6.14], [1.264, 6.466, 12.563], [0.584, 1.059, 12.273], [9.645, 5.038, 12.31], [8.579, 8.744, 11.653], [9.496, 8.738, 6.468], [3.752, 9.564, 5.813], [1.523, 3.654, 6.769], [3.78, 1.289, 11.984], [0.571, 2.108, 9.505], [4.868, 4.07, 10.249], [0.493, 5.216, 5.073], [6.228, 1.751, 11.224], [6.892, 3.44, 6.933], [10.13, 2.415, 12.529], [9.544, 8.254, 8.029], [1.056, 6.641, 5.698], [7.674, 7.507, 11.165], [9.52, 9.216, 10.422], [0.598, 0.955, 10.637], [3.296, 7.754, 7.677], [2.926, 1.389, 6.551], [8.011, 1.134, 6.813], [10.48, 10.333, 13.089], [1.349, 6.026, 14.158], [10.473, 7.84, 5.515], [5.292, 7.533, 5.78], [9.605, 1.288, 6.784], [10.063, 10.273, 6.403], [5.189, 0.532, 9.496], [0.107, 3.94, 6.065], [7.954, 8.522, 5.926], [10.096, 2.412, 5.676], [6.264, 6.913, 11.748], [5.039, 4.062, 15.837], [6.027, 9.438, 21.268], [1.99, 4.144, 23.11], [8.71, 0.643, 24.492], [4.931, 0.678, 20.775], [4.708, 7.649, 22.917], [3.463, 0.646, 24.502], [6.124, 2.395, 23.392], [2.283, 6.594, 17.491], [1.987, 9.187, 19.606], [9.786, 3.938, 20.744], [9.96, 4.148, 22.906], [3.483, 2.095, 20.4], [9.959, 0.646, 22.91], [4.759, 2.399, 24.868], [2.987, 7.282, 20.114], [4.709, 0.649, 22.914], [0.876, 5.896, 23.392], [0.754, 2.485, 21.28], [9.125, 3.511, 15.311], [8.984, 9.746, 20.144], [9.958, 7.647, 22.907], [1.989, 7.648, 23.112], [1.053, 1.777, 15.056], [10.007, 2.398, 24.866], [7.567, 9.396, 24.916], [7.566, 5.891, 24.921], [4.715, 10.13, 17.201], [6.124, 9.396, 23.394], [3.009, 2.825, 17.641], [4.529, 1.214, 16.149], [2.316, 2.396, 24.927], [9.669, 7.904, 20.753], [10.232, 0.663, 20.837], [0.348, 5.917, 21.146], [2.317, 9.396, 24.926], [7.99, 4.387, 20.269], [3.461, 7.646, 24.504], [7.238, 0.645, 23.1], [4.709, 4.153, 22.916], [1.989, 0.646, 23.114], [0.005, 2.25, 17.599], [0.876, 2.395, 23.395], [5.898, 2.4, 21.302], [6.839, 5.66, 19.403], [2.763, 4.475, 20.067], [10.008, 9.392, 24.866], [8.712, 7.642, 24.493], [4.516, 3.885, 20.807], [7.565, 2.393, 24.915], [1.849, 2.639, 19.16], [4.866, 7.857, 20.648], [0.875, 9.395, 23.395], [1.575, 5.97, 19.425], [7.239, 4.146, 23.102], [9.036, 2.038, 20.081], [5.378, 4.151, 19.021], [1.524, 9.015, 15.796], [7.235, 7.644, 23.108], [3.461, 4.145, 24.503], [10.008, 5.893, 24.863], [8.712, 4.143, 24.491], [5.546, 5.884, 21.1], [7.359, 7.512, 15.337], [4.758, 5.896, 24.878], [9.072, 0.571, 15.96], [2.316, 5.896, 24.923], [5.141, 2.875, 17.38], [0.514, 7.771, 19.237], [1.223, 0.605, 19.402], [4.76, 9.398, 24.872], [6.122, 5.893, 23.399], [0.45, 4.248, 19.108], [7.293, 7.767, 17.083], [5.415, 0.751, 18.779], [1.675, 4.49, 14.373], [7.933, 3.62, 11.165], [2.737, 7.816, 16.24], [2.997, 9.291, 17.872], [0.774, 9.341, 21.334], [5.824, 7.585, 18.85], [7.097, 4.791, 14.941], [7.239, 5.903, 17.401], [7.995, 0.835, 18.293], [7.076, 2.53, 17.264], [8.127, 7.008, 20.115], [8.928, 8.247, 17.374], [10.044, 2.101, 15.897], [3.156, 2.904, 14.704], [6.638, 9.537, 17.114], [10.106, 6.694, 10.334], [0.122, 6.708, 14.932], [3.62, 9.63, 20.632], [4.455, 8.358, 16.055], [7.558, 9.799, 12.382], [6.094, 3.393, 11.688], [9.853, 8.909, 14.826], [6.532, 3.193, 13.431]]}, "structure_after_r2SCAN": {"cell_angstrom": [10.5, 10.5, 30.0], "elements": "Si Si O O Si O Si O Si Si O O O O O O Si O O Si O O Si O O O O O Si O O O O Si O O Si Si O O Si O Si Si O O Si Si O O O O O O Si O O O O O O O Si O O Si O Si Si O O Si O O O Hf Hf O Hf Hf O Hf Hf O O O O O O Hf O O O O O O O O O Hf Hf O O O Hf Hf O O O Hf O O O O Hf O Hf O O Hf Hf O Hf Hf Hf Hf O O O O O Hf O Hf O O O O O Hf O O O Hf O W O O O W O O O Pr O Pr O O O W Pr O O O O O O W Pr O", "tags": "10101111000111100010000110110000000110011110001110101001110001100001000111221222111212212211122122212112111212222121112212112121112222112121112211111111111111111111111111", "positions_angstrom": [[9.66, 3.784, 11.587], [3.743, 7.962, 6.113], [9.639, 7.985, 12.735], [6.683, 7.696, 8.008], [10.447, 6.686, 12.015], [1.376, 8.128, 9.248], [5.967, 9.797, 12.009], [2.701, 5.612, 9.217], [7.82, 4.75, 7.166], [2.595, 2.684, 7.442], [5.491, 1.182, 6.279], [2.308, 1.271, 12.502], [3.069, 7.502, 14.68], [4.851, 0.287, 12.687], [5.901, 9.898, 10.388], [7.615, 5.301, 8.684], [2.109, 6.927, 8.422], [10.08, 1.79, 8.278], [5.727, 6.702, 10.307], [6.416, 6.373, 8.892], [4.412, 10.348, 8.241], [3.906, 3.559, 7.761], [4.159, 0.345, 6.705], [6.322, 5.694, 12.665], [5.551, 8.284, 12.463], [9.396, 4.462, 7.002], [4.233, 2.896, 12.366], [4.018, 1.181, 10.37], [6.806, 7.455, 6.396], [1.114, 6.364, 7.29], [6.284, 1.548, 8.775], [2.072, 2.208, 8.878], [2.573, 7.153, 5.26], [4.028, 4.717, 8.882], [5.128, 5.672, 8.229], [10.468, 3.563, 10.17], [10.264, 8.156, 9.476], [6.64, 1.864, 7.21], [7.368, 5.939, 6.14], [1.441, 6.83, 12.622], [0.674, 1.228, 12.234], [9.916, 5.203, 12.365], [8.638, 8.831, 11.697], [9.496, 8.738, 6.468], [3.752, 9.564, 5.813], [1.523, 3.654, 6.769], [3.829, 1.374, 11.952], [0.557, 2.182, 9.486], [4.948, 4.133, 10.245], [0.493, 5.216, 5.073], [6.418, 1.908, 11.282], [6.892, 3.44, 6.933], [10.325, 2.626, 12.547], [9.544, 8.254, 8.029], [1.056, 6.641, 5.698], [7.748, 7.56, 11.271], [9.535, 9.281, 10.418], [0.558, 1.048, 10.623], [3.296, 7.754, 7.677], [2.926, 1.389, 6.551], [8.011, 1.134, 6.813], [10.518, 10.568, 13.076], [1.695, 6.578, 14.242], [10.473, 7.84, 5.515], [5.292, 7.533, 5.78], [9.605, 1.288, 6.784], [10.063, 10.273, 6.403], [5.204, 0.532, 9.466], [0.107, 3.94, 6.065], [7.954, 8.522, 5.926], [10.096, 2.412, 5.676], [6.299, 7.016, 11.765], [5.203, 4.851, 15.787], [6.17, 10.525, 21.211], [2.126, 5.253, 23.025], [8.846, 1.752, 24.406], [5.132, 1.775, 20.691], [4.844, 8.758, 22.831], [3.599, 1.754, 24.416], [6.26, 3.504, 23.306], [2.572, 7.523, 17.454], [2.148, 10.254, 19.473], [9.946, 5.038, 20.621], [10.097, 5.256, 22.82], [3.666, 3.168, 20.339], [10.096, 1.755, 22.824], [4.895, 3.507, 24.782], [3.083, 8.376, 20.12], [4.845, 1.758, 22.828], [1.013, 7.004, 23.306], [0.891, 3.578, 21.202], [9.538, 3.999, 15.05], [9.175, 10.84, 19.984], [10.094, 8.755, 22.821], [2.125, 8.756, 23.026], [1.596, 2.346, 15.013], [10.143, 3.507, 24.78], [7.703, 10.505, 24.83], [7.703, 7.0, 24.835], [4.946, 11.02, 17.268], [6.26, 10.504, 23.308], [3.269, 3.757, 17.629], [4.76, 2.057, 16.182], [2.452, 3.504, 24.842], [9.841, 8.982, 20.626], [10.399, 1.754, 20.735], [0.483, 7.007, 21.05], [2.454, 10.505, 24.841], [8.156, 5.499, 20.154], [3.598, 8.754, 24.418], [7.375, 1.754, 23.015], [4.845, 5.262, 22.831], [2.125, 1.754, 23.028], [0.415, 3.232, 17.464], [1.012, 3.504, 23.31], [6.068, 3.502, 21.236], [6.963, 6.774, 19.328], [2.935, 5.546, 19.955], [10.144, 10.5, 24.781], [8.849, 8.75, 24.407], [4.672, 4.965, 20.725], [7.702, 3.502, 24.829], [2.019, 3.698, 19.054], [4.977, 8.947, 20.589], [1.011, 10.503, 23.309], [1.746, 7.038, 19.329], [7.375, 5.254, 23.016], [9.245, 3.116, 19.884], [5.588, 5.17, 18.958], [1.796, 9.745, 15.613], [7.372, 8.752, 23.022], [3.598, 5.254, 24.417], [10.144, 7.001, 24.778], [8.848, 5.251, 24.405], [5.702, 6.964, 21.034], [7.578, 8.561, 15.112], [4.895, 7.005, 24.792], [9.583, 1.257, 16.047], [2.452, 7.005, 24.837], [5.338, 3.801, 17.413], [0.671, 8.84, 19.107], [1.415, 1.675, 19.348], [4.897, 10.507, 24.787], [6.258, 7.002, 23.314], [0.608, 5.324, 19.004], [7.412, 8.723, 16.844], [5.726, 1.833, 18.718], [2.086, 5.082, 14.541], [8.033, 3.838, 11.396], [3.05, 8.629, 16.109], [3.151, 10.249, 17.751], [0.923, 10.43, 21.242], [5.873, 8.67, 18.82], [7.326, 4.927, 14.87], [7.223, 6.925, 17.289], [8.272, 1.835, 18.098], [7.29, 3.541, 16.964], [8.276, 8.115, 20.01], [9.081, 9.016, 17.212], [10.573, 2.757, 15.79], [3.657, 3.504, 14.568], [6.91, 10.528, 17.084], [10.192, 6.808, 10.415], [0.501, 7.255, 15.066], [3.814, 10.75, 20.432], [4.769, 9.254, 16.057], [7.606, 9.91, 12.364], [6.14, 3.527, 11.717], [10.042, 9.315, 14.854], [6.344, 3.352, 13.543]]}, "notes_on_the_results": {"known_limit": "Where our DFT code holds a lanthanide's 4f shell in the core, it uses pslibrary's PAW files with an added f projector. That projector was set by agreement with VASP, so a repeat in VASP isn't wholly independent. "}, "run_times": ["melt and quench of 2 cells with the learned potential PET-MAD, 64 runs (170 atoms): 2,576 to 5,684 s each on 4 vCPUs (AMD EPYC, Intel Xeon).", "r²SCAN relaxation in our DFT code, 128 runs (170 atoms): 158 to 1,750 s each on 16 vCPUs (AMD EPYC, Intel Xeon).", "HSE06 single point in our DFT code, 4 runs (170 atoms): 580 to 999 s each on 16 vCPUs (AMD EPYC, Intel Xeon)."]}